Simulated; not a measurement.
{"formula": "C13H7F4N", "space_group": "P2_1", "property": "orbital make-up of the electronic states", "method": {"name": "r²SCAN+rVV10, with Löwdin's projections of the states", "program": "our DFT code", "known_error": "In our tests on 61 crystals, our DFT code and VASP agreed within 0.05 eV on a centre and 1 point on a share nine times in ten, but another choice of orbitals often changes a share by 10 to 60% of itself, and typically moves a centre by 0.1 eV, or by 0.3 for an early metal's d and 0.7 for a metal's p."}, "notes": ["Our DFT code projects the states on free atoms' orbitals, made orthogonal by Löwdin's method, and our own script averages over energy, so counts and shares are approximate.", "A shell's centre is the mean energy of the middle 80% of its filled states, over all its element's atoms, and its marks are the means around their 10% and 90% points. Its count includes its share of the bonds, so a formally empty shell has one too.", "What a shell has below the lowest energy that is counted, as in the 2s bands of N, O and F, is left out, so its count can be short.", "Energies are from the valence-band top, and states are counted down to −12 eV. A shell may have gaps between its marks, so its centre is a mean and needn't be a level. Weight in a distant band can pull a mark far out, and the centre too.", "The shares of the highest filled and the lowest empty state are means over any states that are degenerate with them. Those within 0.3 eV can differ, since a flatter band nearby can outweigh that state.", "The rest of the states lies in shells that aren't named, such as most elements' outer s, or in no orbital, as between the atoms.", "The remaining notes are on the crystal's structure and ground state.", "In a crystal of molecules, the gap in r²SCAN+rVV10 was typically 35 to 45% narrower than by G₀W₀ in our tests."], "structure": {"cell": {"a": 10.88, "b": 3.61, "c": 12.903, "beta": 98.45}, "sites": [["C", "2a", 0.122, 0.0098, 0.131], ["C", "2a", 0.1317, 0.504, 0.646], ["C", "2a", 0.1412, 0.9396, 0.0292], ["C", "2a", 0.1551, 0.4248, 0.546], ["C", "2a", 0.2154, 0.9374, 0.2147], ["C", "2a", 0.2216, 0.6499, 0.724], ["C", "2a", 0.2531, 0.7854, 0.0076], ["C", "2a", 0.2732, 0.5, 0.5237], ["C", "2a", 0.274, 0.6865, 0.9024], ["C", "2a", 0.3268, 0.7946, 0.1939], ["C", "2a", 0.3384, 0.7262, 0.6957], ["C", "2a", 0.3454, 0.717, 0.0923], ["C", "2a", 0.3654, 0.6535, 0.596], ["H", "2a", 0.0341, 0.1204, 0.1472], ["H", "2a", 0.0702, 0.0019, 0.9637], ["H", "2a", 0.0849, 0.3027, 0.488], ["H", "2a", 0.2031, 0.9909, 0.295], ["H", "2a", 0.3646, 0.5658, 0.8951], ["H", "2a", 0.4081, 0.8562, 0.7525], ["H", "2a", 0.456, 0.715, 0.575], ["N", "2a", 0.1901, 0.7299, 0.8225], ["F", "2a", 0.0179, 0.427, 0.6694], ["F", "2a", 0.2985, 0.4178, 0.4271], ["F", "2a", 0.4194, 0.7215, 0.2719], ["F", "2a", 0.4551, 0.568, 0.0777]], "relaxed_in": "r²SCAN+rVV10", "starting_structure": "a measured one from the Crystallography Open Database"}, "values": {"filled_shells": {"C 2p": {"electrons_per_atom": 2.6, "centre_eV": -5.3, "lower_mark_eV": -9.8, "upper_mark_eV": -1.1}, "H 1s": {"electrons_per_atom": 0.7, "centre_eV": -6.13, "lower_mark_eV": -9.9, "upper_mark_eV": -3.4}, "N 2p": {"electrons_per_atom": 3.5, "centre_eV": -3.77, "lower_mark_eV": -8.7, "upper_mark_eV": -0.9}, "F 2p": {"electrons_per_atom": 5.2, "centre_eV": -6.41, "lower_mark_eV": -9.6, "upper_mark_eV": -3.6}}, "shares_within_0.3_eV_of_the_valence_band_top_percent": {"C 2p": 76, "N 2p": 13, "F 2p": 8, "H 1s": 1, "the rest": 2}, "shares_within_0.3_eV_of_the_conduction_band_bottom_percent": {"C 2p": 74, "N 2p": 20, "F 2p": 2, "the rest": 4}, "shares_of_the_highest_filled_state_percent": {"C 2p": 78, "N 2p": 11, "F 2p": 8, "H 1s": 1, "the rest": 2}, "shares_of_the_lowest_empty_state_percent": {"C 2p": 73, "N 2p": 20, "F 2p": 2, "the rest": 4}}, "ground_state": {"method": "r²SCAN+rVV10", "program": "our DFT code", "energy_above_hull_meV_per_atom": 361, "magnetic_order": "none"}, "run_times": {"this_property": ["Our DFT code, r²SCAN+rVV10 single point with density of states (50 atoms, 63 k-points, 450-point k-mesh for the density of states): 2.2 min on 16 vCPUs (AMD EPYC)."]}}